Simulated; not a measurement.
{"formula": "Ti7NbN8", "space_group": "Fm-3m", "property": "optical response and colour of a metal", "method": {"name": "r²SCAN", "program": "dft", "known_error": "In our tests on 21 metals, its reflectance near 633 nm missed the measured one by 4 percentage points in the median, but by 19 to 28 in copper, TiN and AuAl₂, and in an earlier test by 38 in VN."}, "notes": ["The spectrum is that of independent particles, without local fields or spin–orbit coupling. The free electrons' damping isn't calculated, but taken as 0.1 eV. The transitions between bands are smeared by 0.1 eV, and their lifetimes, which would smooth peaks and dips, are left out.", "A reflectance is a flat surface's at normal incidence, and the colour is that of its mirror reflection in daylight. They and ε are means over polarisations. The film is free-standing and has that mean ε, and the sunlight is AM1.5G. The sphere is far smaller than the wavelength, and a value for a range is a mean over photon energy. The dip is the lowest clear local minimum from 390 to 750 nm, and its place is only rough.", "The lowest plasmon is taken as the first energy at which ε₁ rises through zero with an ε₂ under 2, or under 5 if that zero is sharp. The strongest peak of energy loss can lie far higher."], "structure": {"cell": {"a": 8.515}, "sites": [["Ti", "4a", 0, 0, 0], ["Ti", "24d", 0, 0.25, 0.25], ["Nb", "4b", 0.5, 0.5, 0.5], ["N", "8c", 0.25, 0.25, 0.25], ["N", "24e", 0.2461, 0, 0]], "relaxed_in": "r²SCAN", "starting_structure": "an ordered model of a disordered alloy, made by putting other elements into a structure from the Materials Project or the Crystallography Open Database and relaxing it with the learned potential PET-OMat"}, "values": {"unscreened_plasma_energy_of_free_electrons_eV": 7.06, "lowest_plasmon_eV": 2.9, "interband_onset_eV": null, "width_of_clear_window_above_plasmon_eV": 0.0, "reflectance_percent": {"450 nm": 38, "550 nm": 79, "633 nm": 89, "650 nm": 90}, "permittivity_at_633_nm": {"ε1": -12, "ε2": 2.5}, "dip_in_reflectance": {"wavelength_nm": 410, "reflectance_percent": 11}, "interband_ε2": {"0.5 eV": 51, "0.75 eV": 19, "1 eV": 8.7, "1.25 eV": 5.7, "1.5 eV": 3.4, "2 eV": 1.8, "3 eV": 1.8, "5 eV": 5.6}, "plasmonic_quality_−ε1/ε2_at_633_nm": 4.6, "colour_CIELAB": {"L*": 91, "a*": -5, "b*": 36, "C*": 37}, "sunlight_absorbed_by_an_opaque_piece_percent": 20, "daylight_through_a_10_nm_film_percent": 67, "absorption_of_a_small_sphere_in_water_um2_per_um3": {"400 to 700 nm": 48, "700 to 1350 nm": 1.2}, "mean_interband_ε2_from_800_to_2500_nm": 14}, "ground_state": {"method": "r²SCAN", "program": "dft", "energy_above_hull_meV_per_atom": 27, "magnetic_order": "none"}, "notes_on_the_results": {"notes": ["With the transitions between bands, the lowest plasmon lies at 2.90 eV, where the mean ε₁ rises through zero and ε₂, with the free electrons' part, is 2.0. With such a loss a zero counts only if its width is under a fifth of its energy, and this one's width is 0.44 eV.", "Up to 8 eV, the mean ε₂ of the transitions between bands has a local peak of 10 at 7.0 eV. It is already over 1 at 0.3 eV, the lowest energy that is looked at, so no onset is given. It is over 1 at the plasmon, so no clear window, in which it would stay under 1, opens there.", "Between 0.5 and 5 eV, a small sphere of it in water absorbs with its most prominent peak at 2.53 eV, where its cross-section for each volume is 118 μm² per μm³ and ε is −3.3 + 2.3i. The sphere's plasmon needs ε₁ near −3.5 and a small ε₂."]}, "run_times": {"this_property": ["r²SCAN single point with independent-particle optics (16 atoms, 7×7×7 k-mesh, 93 empty bands): 22 min on 4 vCPUs (Intel Xeon)."]}}